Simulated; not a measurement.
{"material": "amorphous Si₅₈Al₄₂ oxynitride with 47% N", "nominal_atomic_percent": {"Al": 17.15, "N": 27.81, "O": 31.36, "Si": 23.68}, "how_its_cells_were_made": "The learned potential PET-MAD-S 1.6 cooled 6 melts of about 100 atoms (starting temperature 3800 to 4300 K) at 85 to 94 K/ps, with its pressure corrected to DFT's, to 45% of their starting temperature, and then to 300 K in a few ps. VASP, in r²SCAN+rVV10 without spin, then relaxed each glass's atoms and volume at 0 K. Springs kept the hot anions from pairing. So fast a quench leaves more disorder than a real glass has, and the composition may really crystallise or unmix.", "cell": "Number 1 of 6. One cell's values scatter about the glass's.", "atoms_in_the_cell": {"Al": 17, "N": 27, "O": 31, "Si": 23}, "structure": {"method": "A learned potential's quench, last relaxed in r²SCAN+rVV10 by our DFT code.", "cubic_cell_side_angstrom": 10.379, "positions_angstrom": {"Al": [[7.55, 5.87, 1.17], [10.2, 9.34, 0.42], [8.51, 4.99, 7.43], [0.53, 1.12, 2.68], [9.36, 1.27, 9.43], [0.84, 4.1, 5.37], [4.52, 6.58, 7.16], [2.75, 8.35, 8.43], [1.49, 5.7, 7.76], [6.83, 3.0, 9.66], [6.63, 10.24, 4.24], [2.07, 9.39, 3.29], [4.62, 7.7, 10.15], [5.52, 9.49, 7.85], [1.79, 7.75, 5.95], [8.78, 2.25, 6.77], [4.52, 7.64, 4.16]], "N": [[0.08, 10.21, 9.24], [0.94, 0.05, 4.18], [1.86, 4.84, 3.95], [1.78, 9.13, 7.15], [5.01, 4.99, 7.86], [8.44, 9.59, 0.85], [7.43, 3.47, 7.86], [5.26, 6.96, 5.61], [2.52, 7.78, 4.26], [8.03, 4.06, 0.39], [4.34, 5.88, 0.09], [10.26, 4.63, 1.15], [2.84, 8.63, 10.33], [6.64, 4.5, 5.45], [4.56, 8.03, 8.31], [1.11, 9.98, 1.59], [3.61, 9.83, 2.34], [10.34, 2.84, 9.22], [4.96, 3.01, 9.68], [1.33, 4.05, 7.07], [8.89, 6.82, 2.2], [6.49, 0.59, 2.39], [5.69, 8.84, 0.71], [9.25, 1.77, 1.91], [1.61, 6.66, 1.83], [9.39, 8.98, 7.0], [7.99, 6.55, 6.63]], "O": [[2.79, 6.58, 6.85], [3.62, 4.1, 1.94], [3.38, 0.95, 0.21], [8.47, 3.99, 3.3], [9.65, 5.35, 8.76], [5.59, 8.84, 3.52], [9.74, 7.49, 4.65], [7.15, 9.19, 8.81], [7.95, 2.05, 5.21], [5.21, 0.68, 4.87], [1.89, 6.78, 9.11], [2.6, 1.91, 8.44], [0.63, 2.51, 4.75], [0.41, 6.69, 6.64], [9.26, 4.04, 5.92], [7.67, 1.49, 10.24], [7.29, 6.76, 4.03], [6.71, 9.68, 6.47], [4.03, 6.41, 2.86], [3.75, 2.85, 4.15], [4.95, 2.64, 6.53], [0.24, 1.04, 6.75], [7.42, 7.04, 10.25], [2.53, 4.31, 9.26], [2.79, 1.23, 5.86], [8.36, 0.91, 7.85], [0.11, 7.53, 0.24], [6.17, 5.25, 1.99], [1.7, 2.4, 2.38], [8.12, 9.29, 3.89], [4.87, 0.55, 8.45]], "Si": [[2.67, 3.45, 3.1], [4.21, 4.54, 9.33], [7.26, 8.65, 0.07], [7.96, 3.63, 4.79], [5.92, 3.85, 6.94], [7.98, 9.73, 7.47], [10.31, 6.31, 1.54], [0.38, 9.91, 7.62], [5.29, 9.74, 2.12], [1.58, 3.15, 8.45], [4.21, 1.82, 5.32], [2.71, 10.08, 0.94], [1.8, 7.33, 0.27], [6.75, 6.25, 5.44], [8.5, 7.75, 3.59], [9.37, 7.45, 6.26], [2.38, 6.31, 3.31], [9.02, 3.48, 1.83], [4.62, 5.33, 1.68], [9.64, 4.24, 9.94], [7.88, 0.74, 1.43], [4.0, 1.63, 9.26], [1.24, 1.14, 5.38]]}}, "density": {"method": "The volume that VASP's r²SCAN+rVV10 gave after the learned potential's quench.", "known_error": "It was 4% from the measured density (root mean square) in 45 oxide glasses and dense films.", "g_per_cm3": 2.94}, "thermal_conductivity": {"method": "Calculated by the harmonic theory of Allen and Feldman, in r²SCAN+rVV10 without spin, by our plane-wave PAW DFT code. That relaxed the cell's atoms again at its volume, to 0.003 eV/Å, and found its force constants by perturbation theory, at 500 eV and Γ. They were interpolated to 4×4×4 wavevectors, with the long-ranged forces of the Born charges. A mode's diffusivity sums its couplings to the others by the heat flux, and we gave that sum's delta function a Gaussian's standard deviation of 1.7 meV, which is four spacings of the lower half of the modes. The modes have Bose–Einstein statistics, and the structure is frozen at every temperature. Anharmonicity, the long free paths of sound waves, any electrons' heat and a film's interfaces are left out.", "known_error": "It usually reads low, and it failed its check on films. For about 55 bulk oxide glasses at room temperature, it gave a median 0.8 of the measured value, and 0.65 to 1.1 for eight in ten. About a quarter of those were measured as diffusivities, which we multiplied by our own heat capacities. For 19 oxide and nitride films the median was 0.8 too, but that range was 0.5 to 1.6, and it predicted the changes between one laboratory's films no better than assuming none. In–Zn and In–Ga–Zn oxides read 0.45 to 0.75, and no oxide of Hf or Zr could be checked. Other temperatures are nearly unchecked, and the cold values can be much lower still, as Si₃N₄'s was at 100 K.", "at_300_k_w_per_m_k": 1.24, "along_x_y_and_z_at_300_k_w_per_m_k": [1.27, 1.19, 1.26], "by_temperature_w_per_m_k": {"100 K": 0.485, "150 K": 0.76, "200 K": 0.968, "250 K": 1.12, "300 K": 1.24, "400 K": 1.39, "500 K": 1.49, "600 K": 1.55}}, "dielectric_response": {"method": "Perturbation theory in r²SCAN+rVV10 by our DFT code, on a shifted 2×2×2 mesh, with the ions' part from the harmonic modes at Γ. One soft mode can dominate that part in a cell.", "known_error": "These weren't themselves checked against measurements. In 356 oxide cells both constants were a median 2% above those of a method in VASP, whose static constant erred by about 25% against measured oxides. That one was 1.6 to 1.8 times too high for five of nine films with much La or Zr, and only 0.4 to 0.6 of the four highest measured constants, those of Nb₂O₅, SrTa₂O₆, LaLuO₃ and a bismuth borate.", "electronic_dielectric_constant": 3.28, "static_dielectric_constant": 8.88, "mean_born_charges_e": {"Al": 2.75, "N": -2.25, "O": -1.93, "Si": 3.2}}, "run_times": ["r²SCAN+rVV10 relaxation, perturbation theory with a field and Allen–Feldman sums in our DFT code (98 atoms): 338 s on 16 vCPUs (AMD EPYC)."]}